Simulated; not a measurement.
{"material": "Co₂Si on ZnSe(001)", "family": "semiconductors under one contact", "design": {"semiconductor": "ZnSe", "face": "(001)", "contact": "Co2Si"}, "name": "Co₂Si on ZnSe(001)", "semiconductor": "ZnSe", "semiconductor_face": "(001)", "contact": "Co2Si", "contact_structure": "Co₂Si type", "contact_space_group": "Pnma", "spin": "parallel moments", "terminating_element": null, "segregated_element": null, "method": "Periodic cells of alternating semiconductor and contact, each with two interfaces and its own orientation of the contact, which takes the strain. The learned potential PET-MAD chose each cell's endings and arrangement. Our DFT code then relaxed all but the semiconductor's middle in r²SCAN (PAW, 480 eV). A barrier joins r²SCAN's Fermi level to the bulk's HSE06 band edges through the electrostatic potential in that middle, with spin–orbit coupling in the valence edge. It and the interface energy are means of the cell's two interfaces. The interface energy is against the bulk semiconductor and the strained contact, whose strain energy is the learned potential's, at the chemical potentials given, which are in the middle of any range that is left free, and against the pure element for any added atoms. That with no reservoir has each cell at the potentials that favour it least, of those that the two crystals allow. A relaxation has settled once its forces are under 0.12 eV/Å and the next step promises under 0.03 eV, or once they are under 0.35 eV/Å and two steps have gained under 0.03 eV.", "check_against_measurements": {"summary": "The calculated electron barriers were compared with 84 published values, for cleanly laid metals and a few silicides on 16 semiconductors, and their difference between two semiconductors under one contact was 0.42 eV off (root mean square), or 0.38 eV without two partly finished cases. Diamond, SiC, GaN and ZnO were then set aside, as their barriers had been 0.6 to 1.2 eV off in separate checks of changing the contact, and on the other eleven it was 0.30 eV off, against 0.58 eV for predicting none, with barriers that were 0.16 eV too low on average, and nearly 0.4 eV on ZnS, ZnTe and CdTe. The difference between two contacts on one III–V crystal was worse than predicting none, and so was that between two nitrides or other such compounds on Si or Ge. On Ge, counting a later comparison, six of the seven contacts that were calculated under 0.35 eV measure 0.49 to 0.60. The ordered alloys, InAs, GaSb, AlSb, AlP, BP, BAs, BeTe, CdSe, the polar faces of CdS, compound contacts on any of these but Si and Ge, hole barriers, interface energies and the effect of changing the face are unchecked.", "properties": {"electron barrier": {"bar": "missed, with an error in a change of 0.42 eV, against a bar of 0.40 and 1.50 for predicting no change, once two partly finished cases are counted", "least_change_taken_as_resolved": "0.45 eV"}}, "failed": {"a barrier's change between two contacts on one III–V crystal": "an error in a change of 0.22 eV, against a bar of 0.40 and 0.17 for predicting no change", "a barrier's change between two nitrides or other such compounds on Si or Ge": "an error in a change of 0.36 eV, against a bar of 0.40 and 0.26 for predicting no change"}}, "notes": ["every interface is clean and at 0 K; the search lets the outer 3 to 4 Å of each crystal mix, which for a reactive metal can take up most or all of the contact, as that may be only 11 Å thick", "the search is short and can miss the lowest arrangement, and the barriers have no image lowering or band bending", "the k-mesh is shifted to leave out the zone's centre, so states at a band's very edge aren't sampled; a negative barrier means that the Fermi level lies in the band, and its size is rough", "VASP supplied the band edges' small steps from the k-mesh to the true extrema, and the spin–orbit shift", "the learned potential has no spin; in r²SCAN the moments were set parallel and no other order was tried, though the real crystal may be antiferromagnetic or nonmagnetic"], "caution": "Some of these results are doubtful; see the notes after them.", "electron_barrier_eV": 1.43, "hole_barrier_eV": 0.86, "hse06_band_gap_eV": 2.29, "interface_energy_J_per_m2": 1.74, "interface_energy_with_no_reservoir_J_per_m2": 2.27, "values_are": "means over the cells", "cells_without_a_result": 1, "barrier_standard_error_eV": 0.28, "barrier_standard_error_is": "from the difference between a cell's two interfaces", "chemical_potentials_against_the_elements_eV": {"Zn": -0.85, "Se": -0.85, "Co": -0.25, "Si": -0.5}, "cells": [{"contact_face": "(010)", "contact_strains_percent": [0.7, -5.7], "area_angstrom2": 96.3, "formula": "Co91Se52Si48Zn47", "electron_barrier_eV": 1.46, "hole_barrier_eV": 0.83, "interface_energy_J_per_m2": 1.79, "rough_electron_barriers_at_the_semiconductors_upper_and_lower_faces_from_the_field_in_its_middle_eV": [1.82, 1.11], "k_mesh": [4, 2, 1], "largest_force_eV_per_angstrom": 0.258, "relaxation_settled": false, "thickest_mixed_layer_angstrom": 0.0, "contact_atoms": 139, "contact_atoms_over_3.6_angstrom_from_the_semiconductors": 105, "structure_from_the_learned_potential": {"lattice_angstrom": [[8.015, 0.0, 0.0], [0.0, 12.022, 0.0], [3.395, 5.934, 38.897]], "species": ["Co", "Co", "Co", "Co", "Co", "Co", "Si", "Co", "Co", "Si", "Co", "Co", "Co", "Si", "Si", "Si", "Si", "Co", "Si", "Si", "Co", "Si", "Si", "Co", "Co", "Co", "Co", "Si", "Si", "Co", "Co", "Co", "Co", "Co", "Se", "Se", "Se", "Se", "Zn", "Zn", "Zn", "Zn", "Zn", "Zn", "Se", "Se", "Se", "Se", "Se", "Se", "Zn", "Zn", "Zn", "Zn", "Zn", "Zn", "Se", "Se", "Se", "Se", "Se", "Se", "Zn", "Zn", "Zn", "Zn", "Zn", "Zn", "Se", "Se", "Se", "Se", "Se", "Se", "Zn", "Zn", "Zn", "Zn", "Zn", "Zn", "Se", "Se", "Se", "Se", "Se", "Se", "Zn", "Zn", "Zn", "Zn", "Zn", "Zn", "Se", "Se", "Se", "Se", "Se", "Se", "Zn", "Zn", "Zn", "Zn", "Zn", "Zn", "Se", "Se", "Se", "Se", "Se", "Se", "Zn", "Zn", "Zn", "Zn", "Zn", "Zn", "Se", "Se", "Se", "Se", "Se", "Se", "Zn", "Zn", "Zn", "Zn", "Se", "Se", "Se", "Se", "Se", "Se", "Zn", "Co", "Co", "Co", "Co", "Co", "Co", "Co", "Si", "Si", "Co", "Si", "Co", "Si", "Si", "Si", "Si", "Si", "Si", "Si", "Si", "Si", "Co", "Co", "Co", "Co", "Co", "Co", "Co", "Co", "Co", "Co", "Co", "Co", "Co", "Co", "Co", "Si", "Si", "Si", "Co", "Co", "Co", "Co", "Co", "Co", "Co", "Co", "Co", "Si", "Si", "Si", "Co", "Co", "Co", "Co", "Co", "Co", "Si", "Si", "Si", "Si", "Si", "Si", "Co", "Co", "Co", "Co", "Co", "Co", "Co", "Co", "Co", "Si", "Si", "Si", "Co", "Co", "Co", "Co", "Co", "Co", "Co", "Co", "Co", "Si", "Si", "Si", "Co", "Co", "Co", "Co", "Co", "Co", "Si", "Si", "Si", "Si", "Si", "Si", "Co", "Co", "Co", "Co", "Co", "Co"], "cartesian_positions_angstrom": [[4.156, 8.051, -14.583], [3.572, 4.715, -14.473], [1.056, 8.617, -14.474], [6.771, 4.072, -14.414], [6.4, 0.578, -14.412], [2.904, 2.108, -14.386], [2.428, 6.668, -14.416], [1.338, 0.111, -14.344], [1.297, 3.907, -14.365], [0.082, 2.011, -14.322], [5.525, 10.141, -14.299], [0.238, 6.132, -14.307], [3.951, 11.973, -14.239], [7.752, 10.548, -14.237], [2.912, 9.94, -14.164], [5.084, 2.564, -14.184], [5.498, 5.974, -14.206], [6.63, 7.934, -14.188], [3.014, 3.587, -12.597], [7.956, 4.256, -12.564], [5.147, 4.391, -12.54], [5.021, 8.433, -12.602], [0.292, 7.813, -12.536], [2.698, 8.039, -12.516], [6.722, 2.33, -12.478], [1.911, 5.571, -12.499], [1.316, 10.091, -12.461], [5.608, 11.949, -12.431], [2.45, 0.081, -12.411], [1.321, 2.136, -12.416], [6.82, 9.672, -12.256], [4.036, 1.629, -12.16], [7.847, 0.048, -12.187], [4.032, 10.415, -12.144], [3.995, 6.179, -11.336], [8.012, 6.005, -10.885], [7.962, 1.743, -10.637], [0.044, 10.456, -10.567], [5.353, 2.051, -10.173], [2.659, 9.961, -10.181], [2.686, 1.904, -10.101], [5.349, 10.067, -10.085], [2.145, 5.96, -9.597], [5.775, 6.024, -9.523], [5.89, 0.034, -8.573], [2.138, 11.997, -8.568], [2.093, 3.842, -8.5], [2.063, 8.104, -8.515], [5.947, 8.153, -8.485], [5.94, 3.899, -8.491], [8.019, 12.028, -7.258], [0.014, 8.078, -7.1], [0.022, 3.945, -7.111], [4.016, 12.025, -7.054], [3.992, 8.036, -7.011], [4.004, 3.985, -6.993], [4.009, 1.985, -5.625], [4.005, 6.013, -5.653], [4.006, 10.034, -5.635], [-0.001, 1.958, -5.709], [0.003, 6.009, -5.743], [-0.0, 10.07, -5.71], [6.011, 10.018, -4.25], [6.011, 2.004, -4.25], [6.011, 6.011, -4.25], [2.004, 10.018, -4.25], [2.004, 2.004, -4.25], [2.004, 6.011, -4.25], [6.011, 12.022, -2.834], [6.011, 4.007, -2.834], [6.011, 8.014, -2.834], [2.004, 12.022, -2.834], [2.004, 4.007, -2.834], [2.004, 8.014, -2.834], [0.0, 8.014, -1.417], [0.0, 0.0, -1.417], [0.0, 4.007, -1.417], [4.007, 8.014, -1.417], [4.007, 0.0, -1.417], [4.007, 4.007, -1.417], [0.0, 10.018, 0.0], [0.0, 2.004, 0.0], [0.0, 6.011, 0.0], [4.007, 10.018, 0.0], [4.007, 2.004, 0.0], [4.007, 6.011, 0.0], [2.004, 6.011, 1.417], [2.004, 10.018, 1.417], [2.004, 2.004, 1.417], [6.011, 6.011, 1.417], [6.011, 10.018, 1.417], [6.011, 2.004, 1.417], [2.004, 8.014, 2.834], [2.004, 12.022, 2.834], [2.004, 4.007, 2.834], [6.011, 8.014, 2.834], [6.011, 12.022, 2.834], [6.011, 4.007, 2.834], [4.007, 4.007, 4.25], [4.007, 8.014, 4.25], [4.007, 0.0, 4.25], [0.0, 4.007, 4.25], [0.0, 8.014, 4.25], [0.0, 0.0, 4.25], [4.029, 6.011, 5.638], [3.957, 10.025, 5.655], [4.068, 1.996, 5.65], [-0.005, 6.005, 5.666], [-0.045, 10.026, 5.643], [0.017, 1.999, 5.658], [2.06, 1.852, 7.043], [2.042, 6.175, 7.056], [5.999, 6.14, 7.11], [6.05, 1.824, 7.13], [5.96, 10.052, 7.115], [1.94, 10.024, 7.128], [2.233, 4.01, 8.332], [6.091, 3.96, 8.462], [6.026, 8.081, 8.515], [1.792, 12.022, 8.538], [1.74, 8.029, 8.538], [6.104, 11.973, 8.644], [0.198, 4.105, 9.525], [3.865, 8.131, 9.564], [3.924, 11.948, 9.567], [4.106, 3.94, 9.934], [4.579, 6.117, 11.0], [3.718, 1.853, 11.309], [3.456, 10.068, 11.269], [0.641, 5.862, 11.308], [0.514, 2.376, 11.43], [6.652, 9.303, 11.677], [6.68, 6.81, 12.282], [0.69, 4.13, 12.953], [2.022, 1.854, 13.072], [4.741, 9.602, 13.129], [2.22, 9.914, 13.211], [4.737, 5.678, 13.285], [4.524, 2.722, 13.262], [1.448, 6.682, 13.291], [0.346, 8.717, 13.277], [0.922, 11.835, 13.307], [6.906, 10.958, 13.295], [2.885, 4.48, 13.344], [7.441, 1.895, 13.33], [5.545, 0.681, 13.313], [6.333, 4.006, 13.375], [3.478, 7.678, 13.332], [3.667, 1.543, 15.058], [6.304, 9.558, 15.042], [6.128, 5.951, 15.097], [0.81, 1.926, 15.112], [3.474, 9.952, 15.066], [0.912, 5.527, 15.138], [7.695, 7.544, 15.097], [0.517, 10.016, 15.1], [5.048, 11.54, 15.127], [3.15, 5.952, 15.15], [2.213, 11.889, 15.122], [4.86, 7.837, 15.109], [2.386, 3.471, 15.224], [2.111, 8.162, 15.175], [4.818, 4.149, 15.245], [7.477, 0.179, 15.232], [7.521, 3.811, 15.242], [5.87, 1.977, 15.244], [6.977, 10.519, 17.031], [1.637, 6.523, 17.078], [4.257, 2.532, 17.058], [0.833, 11.793, 16.979], [3.491, 7.807, 16.961], [6.149, 3.773, 17.045], [2.03, 1.704, 17.042], [4.709, 9.732, 16.996], [7.374, 5.73, 17.011], [1.028, 3.993, 17.155], [3.699, 12.004, 17.106], [6.37, 8.0, 17.09], [7.575, 2.003, 17.046], [2.228, 10.015, 16.983], [4.886, 6.029, 17.027], [5.88, 0.523, 17.034], [0.53, 8.551, 16.996], [3.205, 4.567, 17.06], [2.012, 11.928, 18.904], [4.682, 7.932, 18.894], [7.353, 3.939, 18.941], [7.562, 0.211, 18.891], [2.217, 8.231, 18.883], [4.885, 4.233, 18.918], [3.7, 1.376, 18.936], [6.378, 9.384, 18.918], [1.025, 5.399, 18.956], [0.783, 2.16, 18.905], [3.446, 10.16, 18.878], [6.123, 6.162, 18.905], [0.546, 9.97, 18.887], [3.215, 5.976, 18.938], [5.879, 1.966, 18.893], [2.633, 3.406, 18.945], [5.306, 11.401, 18.911], [7.973, 7.417, 18.914], [6.969, 10.537, 20.76], [1.604, 6.556, 20.792], [4.288, 2.546, 20.771], [0.8, 11.813, 20.784], [3.458, 7.798, 20.775], [6.126, 3.811, 20.814], [2.042, 1.713, 20.776], [4.695, 9.726, 20.771], [7.367, 5.739, 20.82], [1.031, 3.982, 20.823], [3.7, 11.982, 20.785], [6.372, 7.982, 20.792], [7.566, 2.033, 20.754], [2.21, 10.036, 20.76], [4.905, 6.031, 20.798], [5.899, 0.54, 20.753], [0.531, 8.569, 20.792], [3.221, 4.553, 20.802], [2.004, 11.967, 22.711], [4.674, 7.947, 22.662], [7.346, 3.959, 22.698], [7.565, 0.214, 22.606], [2.207, 8.234, 22.639], [4.906, 4.241, 22.713], [3.69, 1.384, 22.641], [6.366, 9.409, 22.637], [1.021, 5.409, 22.672], [0.831, 2.179, 22.61], [3.428, 10.181, 22.643], [6.105, 6.174, 22.728], [0.53, 9.975, 22.652], [3.217, 5.958, 22.599], [5.89, 1.962, 22.554], [2.642, 3.432, 22.708], [5.288, 11.428, 22.628], [7.968, 7.442, 22.714]]}, "structure_relaxed_in_r2scan": {"lattice_angstrom": [[8.015, 0.0, 0.0], [0.0, 12.022, 0.0], [3.482, 6.286, 39.184]], "species": ["Co", "Co", "Co", "Co", "Co", "Co", "Si", "Co", "Co", "Si", "Co", "Co", "Co", "Si", "Si", "Si", "Si", "Co", "Si", "Si", "Co", "Si", "Si", "Co", "Co", "Co", "Co", "Si", "Si", "Co", "Co", "Co", "Co", "Co", "Se", "Se", "Se", "Se", "Zn", "Zn", "Zn", "Zn", "Zn", "Zn", "Se", "Se", "Se", "Se", "Se", "Se", "Zn", "Zn", "Zn", "Zn", "Zn", "Zn", "Se", "Se", "Se", "Se", "Se", "Se", "Zn", "Zn", "Zn", "Zn", "Zn", "Zn", "Se", "Se", "Se", "Se", "Se", "Se", "Zn", "Zn", "Zn", "Zn", "Zn", "Zn", "Se", "Se", "Se", "Se", "Se", "Se", "Zn", "Zn", "Zn", "Zn", "Zn", "Zn", "Se", "Se", "Se", "Se", "Se", "Se", "Zn", "Zn", "Zn", "Zn", "Zn", "Zn", "Se", "Se", "Se", "Se", "Se", "Se", "Zn", "Zn", "Zn", "Zn", "Zn", "Zn", "Se", "Se", "Se", "Se", "Se", "Se", "Zn", "Zn", "Zn", "Zn", "Se", "Se", "Se", "Se", "Se", "Se", "Zn", "Co", "Co", "Co", "Co", "Co", "Co", "Co", "Si", "Si", "Co", "Si", "Co", "Si", "Si", "Si", "Si", "Si", "Si", "Si", "Si", "Si", "Co", "Co", "Co", "Co", "Co", "Co", "Co", "Co", "Co", "Co", "Co", "Co", "Co", "Co", "Co", "Si", "Si", "Si", "Co", "Co", "Co", "Co", "Co", "Co", "Co", "Co", "Co", "Si", "Si", "Si", "Co", "Co", "Co", "Co", "Co", "Co", "Si", "Si", "Si", "Si", "Si", "Si", "Co", "Co", "Co", "Co", "Co", "Co", "Co", "Co", "Co", "Si", "Si", "Si", "Co", "Co", "Co", "Co", "Co", "Co", "Co", "Co", "Co", "Si", "Si", "Si", "Co", "Co", "Co", "Co", "Co", "Co", "Si", "Si", "Si", "Si", "Si", "Si", "Co", "Co", "Co", "Co", "Co", "Co"], "cartesian_positions_angstrom": [[4.074, 7.767, -14.67], [3.758, 4.524, -14.592], [1.269, 8.371, -14.561], [6.634, 3.894, -14.544], [6.546, 0.371, -14.599], [2.815, 1.954, -14.457], [2.366, 6.344, -14.482], [1.309, -0.121, -14.485], [1.322, 3.863, -14.498], [0.167, 1.89, -14.417], [5.444, 10.028, -14.424], [0.084, 5.993, -14.35], [4.0, 11.919, -14.337], [7.76, 10.276, -14.318], [3.003, 9.829, -14.191], [5.066, 2.261, -14.291], [5.572, 5.923, -14.518], [6.677, 7.912, -14.304], [3.18, 3.43, -12.71], [7.889, 4.107, -12.678], [5.358, 4.223, -12.49], [4.919, 8.474, -12.74], [0.196, 7.852, -12.577], [2.687, 7.872, -12.527], [6.681, 2.117, -12.593], [1.888, 5.256, -12.508], [1.338, 9.916, -12.553], [5.684, 11.912, -12.553], [2.406, 0.027, -12.512], [1.309, 2.265, -12.429], [6.739, 9.669, -12.32], [4.043, 1.487, -12.168], [7.981, -0.028, -12.305], [4.036, 10.465, -12.151], [3.944, 6.049, -11.263], [7.998, 6.06, -10.953], [7.976, 1.632, -10.694], [0.058, 10.374, -10.639], [5.38, 1.957, -10.198], [2.655, 9.989, -10.196], [2.673, 1.871, -10.142], [5.366, 10.092, -10.11], [2.104, 5.949, -9.542], [5.802, 6.038, -9.52], [5.901, 0.016, -8.559], [2.14, 11.98, -8.565], [2.056, 3.811, -8.504], [2.063, 8.113, -8.506], [5.945, 8.166, -8.488], [5.942, 3.879, -8.532], [8.03, 12.018, -7.252], [0.008, 8.074, -7.101], [-0.005, 3.932, -7.11], [4.016, 12.02, -7.039], [3.995, 8.029, -7.008], [3.998, 3.975, -7.026], [4.01, 1.989, -5.627], [4.007, 5.999, -5.662], [4.007, 10.026, -5.626], [-0.003, 1.949, -5.701], [-0.002, 6.002, -5.745], [0.001, 10.065, -5.702], [6.011, 10.018, -4.25], [6.011, 2.004, -4.25], [6.011, 6.011, -4.25], [2.004, 10.018, -4.25], [2.004, 2.004, -4.25], [2.004, 6.011, -4.25], [6.011, 12.022, -2.834], [6.011, 4.007, -2.834], [6.011, 8.014, -2.834], [2.004, 12.022, -2.834], [2.004, 4.007, -2.834], [2.004, 8.014, -2.834], [0.0, 8.014, -1.417], [0.0, 0.0, -1.417], [0.0, 4.007, -1.417], [4.007, 8.014, -1.417], [4.007, 0.0, -1.417], [4.007, 4.007, -1.417], [0.0, 10.018, 0.0], [0.0, 2.004, 0.0], [0.0, 6.011, 0.0], [4.007, 10.018, 0.0], [4.007, 2.004, 0.0], [4.007, 6.011, 0.0], [2.004, 6.011, 1.417], [2.004, 10.018, 1.417], [2.004, 2.004, 1.417], [6.011, 6.011, 1.417], [6.011, 10.018, 1.417], [6.011, 2.004, 1.417], [2.004, 8.014, 2.834], [2.004, 12.022, 2.834], [2.004, 4.007, 2.834], [6.011, 8.014, 2.834], [6.011, 12.022, 2.834], [6.011, 4.007, 2.834], [4.007, 4.007, 4.25], [4.007, 8.014, 4.25], [4.007, 0.0, 4.25], [0.0, 4.007, 4.25], [0.0, 8.014, 4.25], [0.0, 0.0, 4.25], [4.011, 6.015, 5.65], [3.99, 10.011, 5.698], [4.061, 1.993, 5.667], [-0.053, 6.002, 5.663], [-0.07, 10.02, 5.652], [0.008, 1.995, 5.652], [2.033, 1.84, 7.033], [1.995, 6.167, 7.019], [5.966, 6.051, 7.126], [6.054, 1.814, 7.12], [5.992, 10.064, 7.183], [1.932, 10.05, 7.091], [2.174, 4.004, 8.297], [6.132, 3.95, 8.507], [5.895, 7.973, 8.636], [1.778, 12.022, 8.552], [1.568, 8.045, 8.447], [6.153, 11.985, 8.676], [0.235, 4.215, 9.648], [3.646, 8.187, 9.479], [3.941, 11.911, 9.464], [4.086, 3.84, 9.808], [3.905, 6.07, 10.96], [3.857, 1.84, 11.347], [3.478, 10.066, 11.184], [0.296, 6.04, 11.333], [0.549, 2.38, 11.346], [6.907, 9.56, 11.629], [6.147, 7.16, 11.109], [0.742, 4.28, 12.972], [2.118, 2.082, 13.054], [4.922, 9.893, 13.067], [2.306, 9.964, 13.182], [4.8, 5.925, 13.17], [4.563, 2.912, 13.28], [1.679, 6.805, 13.099], [0.416, 8.767, 13.244], [1.006, 11.964, 13.293], [6.928, 11.205, 13.304], [2.992, 4.638, 13.274], [7.472, 2.007, 13.292], [5.507, 0.851, 13.223], [6.391, 4.206, 13.306], [3.662, 7.969, 13.35], [3.763, 1.678, 15.067], [6.425, 9.708, 15.028], [6.268, 6.108, 15.031], [0.888, 2.049, 15.095], [3.578, 10.082, 15.041], [1.039, 5.714, 15.053], [7.842, 7.696, 15.131], [0.658, 10.155, 15.047], [5.136, 11.687, 15.096], [3.294, 6.115, 15.129], [2.313, 12.018, 15.08], [5.008, 7.97, 15.076], [2.471, 3.615, 15.139], [2.228, 8.261, 15.152], [4.925, 4.313, 15.206], [7.584, 0.29, 15.247], [7.643, 3.974, 15.165], [5.996, 2.138, 15.216], [7.064, 10.705, 17.005], [1.711, 6.698, 17.043], [4.367, 2.708, 17.042], [0.987, 11.935, 17.002], [3.634, 7.936, 16.981], [6.29, 3.94, 17.039], [2.159, 1.884, 17.034], [4.838, 9.898, 16.99], [7.506, 5.903, 17.011], [1.095, 4.135, 17.12], [3.76, 12.14, 17.08], [6.424, 8.137, 17.086], [7.677, 2.141, 17.036], [2.332, 10.127, 16.961], [5.015, 6.145, 16.992], [5.951, 0.697, 17.045], [0.607, 8.711, 17.03], [3.29, 4.726, 17.05], [2.163, 12.074, 18.935], [4.834, 8.063, 18.936], [7.482, 4.08, 18.972], [7.658, 0.314, 18.912], [2.307, 8.321, 18.917], [4.975, 4.326, 18.95], [3.812, 1.583, 18.942], [6.495, 9.581, 18.933], [1.143, 5.581, 18.966], [0.871, 2.255, 18.934], [3.536, 10.248, 18.898], [6.21, 6.235, 18.934], [0.699, 10.121, 18.894], [3.364, 6.123, 18.931], [6.027, 2.112, 18.921], [2.694, 3.585, 18.952], [5.374, 11.573, 18.926], [8.025, 7.573, 18.953], [7.114, 10.676, 20.804], [1.75, 6.698, 20.84], [4.421, 2.7, 20.83], [0.937, 12.019, 20.833], [3.591, 8.022, 20.861], [6.266, 3.995, 20.898], [2.172, 1.934, 20.846], [4.829, 9.941, 20.825], [7.487, 5.93, 20.898], [1.087, 4.141, 20.876], [3.777, 12.156, 20.81], [6.424, 8.136, 20.86], [7.656, 2.176, 20.825], [2.298, 10.184, 20.814], [4.966, 6.183, 20.861], [6.0, 0.645, 20.802], [0.624, 8.671, 20.841], [3.299, 4.659, 20.856], [2.253, 12.074, 22.738], [4.851, 8.109, 22.79], [7.53, 4.053, 22.83], [7.651, 0.285, 22.664], [2.286, 8.308, 22.767], [4.995, 4.283, 22.834], [3.814, 1.646, 22.759], [6.494, 9.647, 22.747], [1.119, 5.638, 22.754], [0.904, 2.187, 22.746], [3.506, 10.179, 22.757], [6.175, 6.219, 22.847], [0.708, 10.107, 22.675], [3.408, 6.105, 22.673], [6.046, 2.082, 22.624], [2.643, 3.629, 22.842], [5.278, 11.618, 22.751], [7.976, 7.624, 22.834]]}}, {"contact_face": "(001)", "contact_strains_percent": [6.0, -1.7], "area_angstrom2": 112.4, "formula": "Co88Se63Si49Zn56", "electron_barrier_eV": 1.39, "hole_barrier_eV": 0.9, "interface_energy_J_per_m2": 1.69, "rough_electron_barriers_at_the_semiconductors_upper_and_lower_faces_from_the_field_in_its_middle_eV": [1.82, 0.97], "k_mesh": [4, 2, 1], "largest_force_eV_per_angstrom": 0.343, "relaxation_settled": false, "thickest_mixed_layer_angstrom": 0.0, "contact_atoms": 137, "contact_atoms_over_3.6_angstrom_from_the_semiconductors": 95, "structure_from_the_learned_potential": {"lattice_angstrom": [[4.007, 8.015, 0.0], [-12.022, 4.007, 0.0], [-0.21, 0.245, 38.192]], "species": ["Co", "Co", "Co", "Co", "Co", "Co", "Co", "Co", "Co", "Co", "Co", "Co", "Si", "Si", "Si", "Si", "Si", "Si", "Co", "Co", "Co", "Co", "Co", "Co", "Co", "Co", "Co", "Co", "Si", "Si", "Co", "Si", "Si", "Si", "Si", "Co", "Se", "Se", "Se", "Se", "Se", "Se", "Se", "Zn", "Zn", "Zn", "Zn", "Zn", "Zn", "Zn", "Se", "Se", "Se", "Se", "Se", "Se", "Se", "Zn", "Zn", "Zn", "Zn", "Zn", "Zn", "Zn", "Se", "Se", "Se", "Se", "Se", "Se", "Se", "Zn", "Zn", "Zn", "Zn", "Zn", "Zn", "Zn", "Se", "Se", "Se", "Se", "Se", "Se", "Se", "Zn", "Zn", "Zn", "Zn", "Zn", "Zn", "Zn", "Se", "Se", "Se", "Se", "Se", "Se", "Se", "Zn", "Zn", "Zn", "Zn", "Zn", "Zn", "Zn", "Se", "Se", "Se", "Se", "Se", "Se", "Se", "Zn", "Zn", "Zn", "Zn", "Zn", "Zn", "Zn", "Se", "Se", "Se", "Se", "Se", "Se", "Se", "Zn", "Zn", "Zn", "Zn", "Zn", "Zn", "Zn", "Se", "Se", "Se", "Se", "Se", "Se", "Se", "Zn", "Zn", "Zn", "Zn", "Zn", "Se", "Se", "Se", "Se", "Se", "Se", "Se", "Zn", "Zn", "Si", "Co", "Co", "Co", "Co", "Si", "Co", "Si", "Si", "Si", "Si", "Si", "Co", "Co", "Co", "Co", "Co", "Co", "Co", "Co", "Co", "Co", "Co", "Si", "Si", "Si", "Si", "Si", "Si", "Co", "Co", "Co", "Co", "Co", "Co", "Co", "Co", "Co", "Co", "Co", "Co", "Si", "Si", "Si", "Si", "Si", "Si", "Co", "Co", "Co", "Co", "Co", "Co", "Co", "Co", "Co", "Co", "Co", "Co", "Si", "Si", "Si", "Si", "Si", "Si", "Co", "Co", "Co", "Co", "Co", "Co", "Co", "Co", "Co", "Co", "Co", "Co", "Si", "Si", "Si", "Si", "Si", "Si", "Co", "Co", "Co", "Co", "Co", "Co", "Co", "Co", "Co", "Co", "Co", "Co", "Si", "Si", "Si", "Si", "Si", "Si"], "cartesian_positions_angstrom": [[-8.566, 9.6, -15.832], [-3.187, 1.628, -15.742], [0.15, 3.587, -15.746], [-9.115, 3.658, -15.7], [-5.867, 5.617, -15.681], [-2.491, 7.582, -15.621], [2.057, 7.595, -15.454], [-10.556, 5.602, -15.407], [-4.49, 3.65, -15.354], [-3.811, 9.644, -15.342], [-7.28, 7.619, -15.353], [-1.095, 5.629, -15.222], [-3.285, 5.558, -14.554], [-0.174, 7.566, -14.54], [-0.852, 1.434, -14.508], [-6.669, 3.609, -14.476], [-9.452, 7.452, -14.494], [-5.985, 9.466, -14.432], [-7.377, 11.277, -14.518], [-4.748, 7.437, -14.316], [1.378, 5.328, -14.347], [-1.349, 9.519, -14.303], [-2.019, 3.44, -14.275], [-8.032, 5.442, -14.031], [-8.596, 3.007, -13.429], [-8.081, 9.088, -13.47], [-2.829, 0.94, -13.4], [-5.1, 5.112, -13.373], [2.56, 7.014, -13.413], [-3.267, 8.793, -13.344], [0.541, 2.802, -13.397], [-10.065, 4.72, -13.416], [-6.732, 7.177, -13.243], [-3.963, 3.09, -13.231], [-0.495, 4.798, -13.21], [-0.044, 0.503, -12.49], [-7.887, 5.945, -11.495], [-3.982, 10.054, -11.38], [-4.104, 6.001, -11.409], [-8.049, 10.291, -11.363], [-3.817, 1.76, -11.301], [-0.242, 6.12, -11.307], [0.1, 2.33, -11.144], [1.891, 5.999, -10.02], [-1.964, 9.961, -9.97], [-6.0, 9.981, -9.954], [-2.168, 5.879, -9.924], [-5.947, 5.917, -9.923], [-9.871, 6.097, -9.911], [-1.944, 2.096, -9.8], [-9.964, 4.02, -8.571], [-6.045, 7.983, -8.545], [-2.05, 7.971, -8.54], [2.001, 8.004, -8.537], [-5.989, 3.933, -8.512], [-9.967, 8.081, -8.496], [-2.029, 4.022, -8.371], [-11.998, 4.009, -7.134], [-0.019, 8.007, -7.121], [-4.035, 8.027, -7.108], [-8.003, 3.986, -7.092], [0.044, 4.018, -7.066], [-7.989, 8.044, -7.059], [-4.046, 3.991, -7.015], [0.009, 1.991, -5.688], [0.005, 6.025, -5.672], [-8.012, 6.006, -5.688], [-8.004, 10.048, -5.672], [-4.016, 1.968, -5.661], [-4.02, 6.03, -5.67], [-4.013, 10.01, -5.672], [-6.011, 10.018, -4.25], [-10.018, 6.011, -4.25], [-6.011, 2.004, -4.25], [-6.011, 6.011, -4.25], [2.004, 6.011, -4.25], [-2.004, 2.004, -4.25], [-2.004, 6.011, -4.25], [-10.018, 4.007, -2.834], [-10.018, 8.014, -2.834], [-6.011, 4.007, -2.834], [-6.011, 8.014, -2.834], [2.004, 8.014, -2.834], [-2.004, 4.007, -2.834], [-2.004, 8.014, -2.834], [-4.007, 8.014, -1.417], [-8.014, 4.007, -1.417], [0.0, 8.014, -1.417], [-4.007, 4.007, -1.417], [-8.014, 8.014, -1.417], [0.0, 0.0, -1.417], [0.0, 4.007, -1.417], [-4.007, 10.018, 0.0], [-8.014, 6.011, 0.0], [-4.007, 2.004, 0.0], [-4.007, 6.011, 0.0], [-8.014, 10.018, 0.0], [0.0, 2.004, 0.0], [0.0, 6.011, 0.0], [-2.004, 6.011, 1.417], [-2.004, 10.018, 1.417], [2.004, 6.011, 1.417], [-2.004, 2.004, 1.417], [-6.011, 6.011, 1.417], [-6.011, 10.018, 1.417], [-10.018, 6.011, 1.417], [-2.004, 8.014, 2.834], [-6.011, 4.007, 2.834], [2.004, 8.014, 2.834], [-2.004, 4.007, 2.834], [-6.011, 8.014, 2.834], [-10.018, 4.007, 2.834], [-10.018, 8.014, 2.834], [0.0, 4.007, 4.25], [0.0, 8.014, 4.25], [-8.014, 8.014, 4.25], [0.0, 0.0, 4.25], [-4.007, 4.007, 4.25], [-4.007, 8.014, 4.25], [-8.014, 4.007, 4.25], [0.028, 6.004, 5.644], [-4.012, 2.01, 5.632], [-8.015, 10.034, 5.683], [0.053, 1.985, 5.668], [-4.039, 6.01, 5.663], [-4.036, 10.024, 5.636], [-8.052, 6.006, 5.685], [-1.975, 1.858, 7.019], [-2.038, 9.92, 7.024], [-1.995, 6.104, 7.029], [-6.047, 6.089, 7.103], [-6.004, 10.008, 7.112], [2.008, 5.996, 7.163], [-10.017, 6.096, 7.212], [-2.049, 3.959, 8.311], [-6.113, 8.061, 8.519], [-6.197, 3.944, 8.466], [-1.708, 8.036, 8.479], [1.83, 8.004, 8.547], [-9.975, 8.058, 8.625], [-9.903, 4.017, 8.699], [-3.883, 8.011, 9.264], [-4.073, 3.678, 9.548], [-0.102, 0.178, 9.579], [-0.081, 4.112, 9.735], [-7.928, 4.231, 10.299], [-4.081, 5.876, 10.7], [-0.126, 2.051, 11.209], [-7.57, 6.845, 11.329], [-0.346, 5.96, 11.399], [-4.003, 2.126, 11.506], [-4.282, 9.254, 11.536], [3.101, 6.362, 11.722], [-9.858, 7.062, 11.866], [-6.422, 2.948, 12.207], [-3.023, 4.98, 12.511], [-1.946, 2.946, 12.629], [-7.759, 5.012, 12.662], [-4.293, 7.156, 12.677], [1.314, 5.227, 12.72], [-5.611, 5.262, 13.525], [-1.041, 5.298, 13.579], [-8.922, 3.266, 13.542], [-8.163, 9.196, 13.554], [0.322, 3.271, 13.582], [-2.273, 7.294, 13.656], [-2.853, 1.124, 13.629], [-4.274, 3.336, 13.639], [-6.992, 7.245, 13.616], [-10.317, 5.261, 13.7], [-3.663, 9.261, 13.786], [2.372, 7.29, 13.754], [-9.612, 7.714, 14.535], [-6.887, 3.623, 14.618], [-0.281, 7.679, 14.622], [-3.596, 5.652, 14.634], [-6.228, 9.702, 14.619], [-0.859, 1.644, 14.644], [-1.623, 9.748, 14.833], [-7.623, 11.742, 14.781], [-5.035, 7.751, 14.821], [-8.34, 5.789, 14.824], [-2.285, 3.722, 14.852], [1.013, 5.807, 14.881], [-3.44, 1.853, 15.659], [-8.722, 9.885, 15.641], [-6.085, 5.856, 15.66], [-9.419, 3.868, 15.673], [-0.082, 3.886, 15.68], [-2.764, 7.885, 15.74], [1.926, 7.874, 16.055], [-4.053, 9.893, 16.101], [-1.407, 5.861, 16.069], [-10.71, 5.895, 16.037], [-7.403, 7.863, 16.025], [-4.729, 3.864, 16.06], [-0.964, 1.784, 16.899], [-6.966, 3.788, 16.896], [-0.301, 7.786, 16.891], [-9.634, 7.8, 16.843], [-6.311, 9.805, 16.886], [-3.647, 5.793, 16.923], [-7.63, 11.708, 17.074], [-1.608, 9.685, 17.124], [1.072, 5.67, 17.114], [-8.266, 5.673, 17.1], [-4.967, 7.69, 17.097], [-2.282, 3.659, 17.112], [-2.945, 1.286, 18.028], [-8.942, 3.296, 18.039], [-2.252, 7.279, 18.049], [0.422, 3.282, 18.014], [-8.288, 9.308, 17.998], [-5.623, 5.298, 18.034], [2.426, 7.197, 18.188], [-3.58, 9.176, 18.237], [-0.906, 5.166, 18.229], [-10.26, 5.189, 18.184], [-6.932, 7.199, 18.217], [-4.259, 3.182, 18.22], [-0.47, 1.101, 19.038], [-6.499, 3.11, 19.051], [0.188, 7.11, 19.041], [-9.152, 7.116, 19.02], [-5.836, 9.11, 19.05], [-3.166, 5.096, 19.043], [-7.141, 11.111, 19.43], [-1.165, 9.112, 19.484], [1.502, 5.089, 19.472], [-7.815, 5.121, 19.504], [-4.487, 7.118, 19.476], [-1.822, 3.101, 19.482], [-2.93, 1.155, 20.301], [-8.91, 3.181, 20.317], [-2.291, 7.213, 20.33], [0.413, 3.161, 20.291], [-8.23, 9.16, 20.262], [-5.579, 5.189, 20.324], [2.409, 7.273, 20.443], [-3.596, 9.302, 20.518], [-0.98, 5.306, 20.501], [-10.219, 5.291, 20.463], [-6.92, 7.285, 20.515], [-4.275, 3.286, 20.498], [-0.965, 1.66, 21.414], [-6.928, 3.668, 21.434], [-0.331, 7.676, 21.398], [-9.64, 7.664, 21.391], [-6.288, 9.722, 21.459], [-3.598, 5.679, 21.402], [-7.63, 11.82, 21.499], [-1.63, 9.783, 21.643], [0.998, 5.776, 21.6], [-8.294, 5.812, 21.728], [-4.956, 7.804, 21.633], [-2.301, 3.785, 21.644]]}, "structure_relaxed_in_r2scan": {"lattice_angstrom": [[4.007, 8.015, 0.0], [-12.022, 4.007, 0.0], [-0.196, 0.218, 38.251]], "species": ["Co", "Co", "Co", "Co", "Co", "Co", "Co", "Co", "Co", "Co", "Co", "Co", "Si", "Si", "Si", "Si", "Si", "Si", "Co", "Co", "Co", "Co", "Co", "Co", "Co", "Co", "Co", "Co", "Si", "Si", "Co", "Si", "Si", "Si", "Si", "Co", "Se", "Se", "Se", "Se", "Se", "Se", "Se", "Zn", "Zn", "Zn", "Zn", "Zn", "Zn", "Zn", "Se", "Se", "Se", "Se", "Se", "Se", "Se", "Zn", "Zn", "Zn", "Zn", "Zn", "Zn", "Zn", "Se", "Se", "Se", "Se", "Se", "Se", "Se", "Zn", "Zn", "Zn", "Zn", "Zn", "Zn", "Zn", "Se", "Se", "Se", "Se", "Se", "Se", "Se", "Zn", "Zn", "Zn", "Zn", "Zn", "Zn", "Zn", "Se", "Se", "Se", "Se", "Se", "Se", "Se", "Zn", "Zn", "Zn", "Zn", "Zn", "Zn", "Zn", "Se", "Se", "Se", "Se", "Se", "Se", "Se", "Zn", "Zn", "Zn", "Zn", "Zn", "Zn", "Zn", "Se", "Se", "Se", "Se", "Se", "Se", "Se", "Zn", "Zn", "Zn", "Zn", "Zn", "Zn", "Zn", "Se", "Se", "Se", "Se", "Se", "Se", "Se", "Zn", "Zn", "Zn", "Zn", "Zn", "Se", "Se", "Se", "Se", "Se", "Se", "Se", "Zn", "Zn", "Si", "Co", "Co", "Co", "Co", "Si", "Co", "Si", "Si", "Si", "Si", "Si", "Co", "Co", "Co", "Co", "Co", "Co", "Co", "Co", "Co", "Co", "Co", "Si", "Si", "Si", "Si", "Si", "Si", "Co", "Co", "Co", "Co", "Co", "Co", "Co", "Co", "Co", "Co", "Co", "Co", "Si", "Si", "Si", "Si", "Si", "Si", "Co", "Co", "Co", "Co", "Co", "Co", "Co", "Co", "Co", "Co", "Co", "Co", "Si", "Si", "Si", "Si", "Si", "Si", "Co", "Co", "Co", "Co", "Co", "Co", "Co", "Co", "Co", "Co", "Co", "Co", "Si", "Si", "Si", "Si", "Si", "Si", "Co", "Co", "Co", "Co", "Co", "Co", "Co", "Co", "Co", "Co", "Co", "Co", "Si", "Si", "Si", "Si", "Si", "Si"], "cartesian_positions_angstrom": [[-8.618, 9.607, -15.76], [-3.207, 1.644, -15.74], [0.143, 3.6, -15.74], [-9.028, 3.715, -15.695], [-5.866, 5.631, -15.693], [-2.479, 7.619, -15.652], [1.992, 7.619, -15.493], [-10.579, 5.594, -15.494], [-4.484, 3.678, -15.388], [-3.815, 9.648, -15.382], [-7.299, 7.607, -15.375], [-1.118, 5.637, -15.299], [-3.292, 5.537, -14.573], [-0.238, 7.612, -14.63], [-0.881, 1.47, -14.528], [-6.718, 3.594, -14.53], [-9.526, 7.485, -14.547], [-5.946, 9.327, -14.38], [-7.177, 11.157, -14.557], [-4.67, 7.411, -14.346], [1.328, 5.39, -14.297], [-1.363, 9.564, -14.301], [-2.051, 3.46, -14.274], [-7.962, 5.459, -14.023], [-8.669, 3.041, -13.375], [-8.093, 8.98, -13.359], [-2.866, 0.965, -13.374], [-5.199, 5.133, -13.335], [2.768, 6.947, -13.564], [-3.219, 8.77, -13.381], [0.544, 2.779, -13.404], [-10.062, 4.815, -13.468], [-6.604, 7.12, -13.294], [-3.976, 3.067, -13.245], [-0.539, 4.752, -13.239], [-0.006, 0.445, -12.538], [-7.926, 6.091, -11.498], [-3.976, 9.998, -11.375], [-4.117, 5.944, -11.358], [-8.04, 10.32, -11.314], [-3.848, 1.825, -11.253], [-0.223, 6.137, -11.364], [0.1, 2.266, -11.142], [1.884, 6.005, -10.015], [-1.96, 9.964, -9.928], [-6.001, 9.971, -9.917], [-2.147, 5.872, -9.936], [-5.99, 5.936, -9.908], [-9.904, 6.079, -9.873], [-1.936, 2.092, -9.788], [-9.955, 4.01, -8.551], [-6.043, 7.981, -8.52], [-2.045, 7.956, -8.546], [1.995, 8.002, -8.529], [-6.013, 3.944, -8.504], [-9.971, 8.083, -8.495], [-2.016, 4.029, -8.37], [-12.002, 4.006, -7.128], [-0.024, 8.007, -7.116], [-4.024, 8.017, -7.099], [-8.005, 3.986, -7.065], [0.048, 4.019, -7.053], [-7.996, 8.043, -7.046], [-4.049, 3.994, -7.021], [0.01, 1.99, -5.689], [0.006, 6.027, -5.669], [-8.013, 6.009, -5.681], [-8.004, 10.047, -5.67], [-4.018, 1.974, -5.667], [-4.019, 6.023, -5.669], [-4.011, 10.003, -5.67], [-6.011, 10.018, -4.25], [-10.018, 6.011, -4.25], [-6.011, 2.004, -4.25], [-6.011, 6.011, -4.25], [2.004, 6.011, -4.25], [-2.004, 2.004, -4.25], [-2.004, 6.011, -4.25], [-10.018, 4.007, -2.834], [-10.018, 8.014, -2.834], [-6.011, 4.007, -2.834], [-6.011, 8.014, -2.834], [2.004, 8.014, -2.834], [-2.004, 4.007, -2.834], [-2.004, 8.014, -2.834], [-4.007, 8.014, -1.417], [-8.014, 4.007, -1.417], [0.0, 8.014, -1.417], [-4.007, 4.007, -1.417], [-8.014, 8.014, -1.417], [0.0, 0.0, -1.417], [0.0, 4.007, -1.417], [-4.007, 10.018, 0.0], [-8.014, 6.011, 0.0], [-4.007, 2.004, 0.0], [-4.007, 6.011, 0.0], [-8.014, 10.018, 0.0], [0.0, 2.004, 0.0], [0.0, 6.011, 0.0], [-2.004, 6.011, 1.417], [-2.004, 10.018, 1.417], [2.004, 6.011, 1.417], [-2.004, 2.004, 1.417], [-6.011, 6.011, 1.417], [-6.011, 10.018, 1.417], [-10.018, 6.011, 1.417], [-2.004, 8.014, 2.834], [-6.011, 4.007, 2.834], [2.004, 8.014, 2.834], [-2.004, 4.007, 2.834], [-6.011, 8.014, 2.834], [-10.018, 4.007, 2.834], [-10.018, 8.014, 2.834], [0.0, 4.007, 4.25], [0.0, 8.014, 4.25], [-8.014, 8.014, 4.25], [0.0, 0.0, 4.25], [-4.007, 4.007, 4.25], [-4.007, 8.014, 4.25], [-8.014, 4.007, 4.25], [0.036, 6.005, 5.644], [-4.004, 2.008, 5.627], [-8.016, 10.033, 5.682], [0.056, 1.986, 5.667], [-4.02, 6.008, 5.663], [-4.022, 10.022, 5.627], [-8.042, 6.01, 5.674], [-1.974, 1.844, 7.011], [-2.025, 9.915, 7.014], [-1.979, 6.097, 7.032], [-6.034, 6.083, 7.081], [-5.992, 10.005, 7.081], [2.011, 5.998, 7.162], [-10.004, 6.1, 7.188], [-2.026, 3.941, 8.32], [-6.098, 8.057, 8.489], [-6.19, 3.946, 8.449], [-1.693, 8.034, 8.478], [1.844, 8.007, 8.562], [-9.963, 8.049, 8.614], [-9.862, 4.009, 8.654], [-3.877, 8.022, 9.221], [-4.075, 3.68, 9.531], [-0.045, 0.142, 9.505], [-0.056, 4.044, 9.742], [-7.918, 4.224, 10.28], [-4.025, 5.902, 10.709], [0.037, 1.948, 11.272], [-7.524, 6.803, 11.284], [-0.369, 5.913, 11.35], [-4.042, 2.086, 11.47], [-4.301, 9.321, 11.502], [3.096, 6.392, 11.723], [-9.767, 7.13, 11.892], [-6.393, 2.921, 12.213], [-3.04, 4.981, 12.542], [-1.848, 2.957, 12.583], [-7.717, 4.996, 12.662], [-4.318, 7.182, 12.66], [1.31, 5.25, 12.7], [-5.596, 5.256, 13.535], [-1.052, 5.32, 13.548], [-8.886, 3.244, 13.509], [-8.202, 9.182, 13.54], [0.291, 3.297, 13.584], [-2.273, 7.314, 13.671], [-2.879, 1.167, 13.606], [-4.242, 3.335, 13.616], [-6.972, 7.246, 13.591], [-10.384, 5.245, 13.612], [-3.668, 9.26, 13.767], [2.313, 7.299, 13.766], [-9.64, 7.691, 14.508], [-6.883, 3.61, 14.613], [-0.278, 7.697, 14.6], [-3.599, 5.672, 14.623], [-6.265, 9.743, 14.598], [-0.897, 1.671, 14.653], [-1.627, 9.742, 14.8], [-7.693, 11.757, 14.79], [-5.06, 7.789, 14.826], [-8.352, 5.799, 14.789], [-2.294, 3.736, 14.838], [0.973, 5.811, 14.871], [-3.447, 1.861, 15.682], [-8.744, 9.874, 15.662], [-6.095, 5.862, 15.679], [-9.425, 3.893, 15.667], [-0.083, 3.906, 15.718], [-2.783, 7.894, 15.767], [1.934, 7.879, 16.062], [-4.084, 9.901, 16.073], [-1.413, 5.874, 16.031], [-10.73, 5.893, 15.991], [-7.409, 7.868, 15.992], [-4.726, 3.88, 16.026], [-0.969, 1.773, 16.919], [-6.999, 3.796, 16.896], [-0.316, 7.795, 16.89], [-9.661, 7.793, 16.837], [-6.322, 9.789, 16.902], [-3.667, 5.79, 16.933], [-7.615, 11.71, 17.082], [-1.611, 9.708, 17.108], [1.089, 5.688, 17.121], [-8.276, 5.691, 17.092], [-4.975, 7.703, 17.115], [-2.26, 3.672, 17.12], [-2.959, 1.284, 18.026], [-8.995, 3.315, 18.029], [-2.277, 7.278, 18.04], [0.392, 3.282, 18.017], [-8.307, 9.291, 17.996], [-5.644, 5.298, 18.023], [2.44, 7.191, 18.222], [-3.589, 9.186, 18.239], [-0.901, 5.172, 18.236], [-10.272, 5.219, 18.179], [-6.934, 7.206, 18.232], [-4.248, 3.187, 18.223], [-0.473, 1.096, 19.098], [-6.512, 3.094, 19.072], [0.171, 7.096, 19.059], [-9.168, 7.113, 19.05], [-5.837, 9.124, 19.145], [-3.164, 5.093, 19.09], [-7.172, 11.102, 19.424], [-1.168, 9.112, 19.446], [1.498, 5.088, 19.472], [-7.816, 5.117, 19.481], [-4.505, 7.113, 19.465], [-1.827, 3.092, 19.484], [-2.933, 1.173, 20.311], [-8.895, 3.157, 20.332], [-2.279, 7.205, 20.33], [0.432, 3.141, 20.32], [-8.224, 9.183, 20.296], [-5.576, 5.193, 20.329], [2.358, 7.27, 20.497], [-3.591, 9.273, 20.55], [-0.98, 5.293, 20.546], [-10.215, 5.261, 20.482], [-6.958, 7.286, 20.554], [-4.3, 3.282, 20.53], [-0.984, 1.656, 21.453], [-6.879, 3.662, 21.435], [-0.302, 7.679, 21.375], [-9.61, 7.674, 21.405], [-6.336, 9.804, 21.582], [-3.606, 5.708, 21.427], [-7.666, 11.819, 21.523], [-1.621, 9.757, 21.661], [0.983, 5.758, 21.665], [-8.282, 5.81, 21.748], [-5.001, 7.818, 21.642], [-2.324, 3.794, 21.676]]}}], "notes_on_the_results": {"notes": ["in cells 1 and 2 the two interfaces together are rich in the semiconductor's anions, as the search could choose among a face's endings and add atoms; a real contact with fewer to draw on could have another barrier", "the relaxation of cells 1 and 2 stopped before it had settled, so those values aren't a fully relaxed interface's", "the search could add or remove atoms at the chemical potentials given, as if from a reservoir, and the interface energy includes what that gained; had the two crystals been their only source, with pure elements left over, the same cells would give 2.27 J/m², or less if those elements reacted in turn", "the calculated gap is 0.2 to 0.4 eV narrower than the measured one"]}, "run_times": ["structure search with the learned potential PET-MAD, 4 runs (226 to 256 atoms): 987 to 1,469 s each on 16 vCPUs (AMD EPYC, Intel Xeon).", "a step, with no result: 24,106 s on 60 vCPUs (Intel Xeon).", "r²SCAN relaxation in our DFT code (238 atoms): 4,253 s on 60 vCPUs (AMD EPYC).", "r²SCAN single point in our DFT code (238 atoms): 781 s on 60 vCPUs (AMD EPYC).", "r²SCAN relaxation in our DFT code (256 atoms): 9,561 s on 60 vCPUs (AMD EPYC).", "r²SCAN single point in our DFT code (256 atoms): 19,661 s on 60 vCPUs (Intel Xeon)."]}